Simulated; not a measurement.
{"formula": "NaCaBiBr6", "space_group": "P-31c", "property": "refractive index and optical absorption", "method": {"name": "r²SCAN with spin–orbit coupling, by independent particles, with the shift that would give HSE06's gap without the coupling, and without excitons, local fields or phonons", "program": "dft", "known_error": "In our tests it missed 15 measured gaps of compounds of Tl, Pb or Bi by 0.4 eV on average, mostly too low, and eight refractive indices were 4% too high."}, "notes": ["Each transition is smeared by 0.1 eV, which limits how well an onset is placed.", "The remaining notes are on the crystal's structure and ground state.", "Without spin–orbit coupling, the gap in r²SCAN+rVV10 of a compound of Pb, Bi or Po can be far wider than the real one, as it is in PbTe and Bi₂Te₃.", "With spin–orbit coupling a gap in r²SCAN+rVV10 is usually too narrow, so it needn't be nearer the real one than the gap without."], "structure": {"cell": {"a": 7.246, "c": 12.865}, "sites": [["Na", "2b", 0, 0, 0], ["Ca", "2c", "1/3", "2/3", 0.25], ["Bi", "2d", "2/3", "1/3", 0.25], ["Br", "12i", 0.0012, 0.3466, 0.6238]], "relaxed_in": "r²SCAN+rVV10", "starting_structure": "a calculated one from the Alexandria database"}, "values": {"refractive_index_at_long_wavelengths": 2.03, "electronic_permittivity": 4.12, "refractive_index_at_589_nm": 2.15, "refractive_index_at_589_nm_by_polarisation": {"across c": 2.16, "along c": 2.13}, "birefringence_at_long_wavelengths": 0.029, "birefringence_at_589_nm": 0.034, "abbe_number": 10, "onset_of_direct_absorption_at_1_per_μm_eV": 3.42, "onset_above_band_gap_eV": 0.06, "onset_of_direct_absorption_at_10_per_μm_eV": 3.42, "direct_absorption_at_589_nm_per_μm": 0, "efficiency_of_an_ideal_solar_cell_0.5_μm_thick_by_direct_absorption_percent": 1.6}, "ground_state": {"method": "r²SCAN+rVV10", "program": "dft", "energy_above_hull_meV_per_atom": 7, "magnetic_order": "none"}, "notes_on_the_results": {"notes": ["Every transition is moved up by 0.47 eV, which without the coupling would make the least direct gap 4.57 eV, as in HSE06. The coupling narrows r²SCAN's least direct gap by 1.15 eV, to 2.94 eV, which the shift makes 3.42 eV. It narrows r²SCAN's band gap by 1.14 eV, and the same change turns the 4.50 eV in HSE06 into 3.36 eV.", "Up to 10 eV, the mean ε₂, smoothed by 0.1 eV, has 5 peaks, of which the lowest in energy and the most prominent are 5.4 at 3.6 eV, 4.8 at 4.5 eV, 4.5 at 5.3 eV and 6.0 at 6.3 eV.", "Without the coupling, by the same functional and shift, absorption would reach 1 per μm at 4.57 eV, which is 0.07 eV above its band gap of 4.50 eV; the index at 589 nm would be 2.07; the Abbe number would be 16.9; a film's efficiency would be 0.0%."]}, "run_times": {"this_property": ["r²SCAN single point, 2 runs (18 atoms): 11 s (32 k-points) and 19 s (75 k-points) on 4 vCPUs (Intel Xeon).", "r²SCAN single point with band energies, 2 runs (18 atoms, 32 k-points): 6 s (bands at 19 k-points) and 10 s (bands at 26 k-points) on 16 vCPUs (Intel Xeon).", "r²SCAN single point with band energies (18 atoms, 32 k-points, bands at 12 k-points): 21 s on 4 vCPUs (Intel Xeon).", "HSE06 single point with band energies (18 atoms, 12 k-points, bands at 5 k-points): 45 s on 16 vCPUs (Intel Xeon).", "r²SCAN+SOC single point with band energies (18 atoms, 32 k-points, with a search for the band edges over many further k-points): 23 s on 16 vCPUs (Intel Xeon).", "r²SCAN+SOC single point with independent-particle optics (18 atoms, 48 k-points, 1,296-point k-mesh for the optics, 374 bands): 17 min on 16 vCPUs (Intel Xeon).", "r²SCAN single point with independent-particle optics (18 atoms, 48 k-points, 1,296-point k-mesh for the optics, 187 bands): 51 s on 16 vCPUs (Intel Xeon).", "r²SCAN single point with independent-particle optics (18 atoms, 48 k-points, 187 bands, k·p interpolation between the k-points): 2.0 min on 4 vCPUs (Intel Xeon).", "Together these used 5.3 vCPU-hours."]}}